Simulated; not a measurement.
{"formula": "CsGaGeSe3", "space_group": "Cmcm", "property": "electric field gradients and quadrupole couplings", "method": {"name": "r²SCAN+rVV10", "program": "dft", "known_error": "In our tests on 74 crystals, 83 quadrupole couplings of various elements lay typically 10% from the measured ones, and within 25% four times in five, though small ones can be far off."}, "notes": ["The gradients are for atoms at rest. Vzz is the tensor's principal value of largest size. A coupling is the size of eQVzz/h, for the isotope's tabulated quadrupole moment Q (Stone, IAEA, INDC(NDS)-0833, 2021). A site's number counts its element's sites in the structure's order."], "caution": "Some of these results are doubtful; see the notes after them.", "structure": {"cell": {"a": 4.052, "b": 15.94, "c": 10.717}, "sites": [["Cs", "4c", 0, 0.2629, 0.25], ["Ga", "4c", 0, 0.5456, 0.25], ["Ge", "4a", 0, 0, 0], ["Se", "4c", 0, 0.9517, 0.25], ["Se", "8f", 0, 0.3814, 0.5579]], "relaxed_in": "r²SCAN+rVV10", "starting_structure": "a calculated one from the Open Quantum Materials Database"}, "values": {"sites": {"Cs": {"Vzz_1e21_V_per_m2": 6.78, "asymmetry": 0.31, "isotope": "133Cs", "quadrupole_coupling_size_MHz": 0.563, "highest_NQR_line_MHz": 0.119}, "Ga": {"Vzz_1e21_V_per_m2": -6.81, "asymmetry": 0.32, "Vzz_axis": "along c", "isotope": "69Ga", "quadrupole_coupling_size_MHz": 28.2, "highest_NQR_line_MHz": 14.3}, "Ge": {"Vzz_1e21_V_per_m2": 1.04, "asymmetry": 0.64, "isotope": "73Ge", "quadrupole_coupling_size_MHz": 4.94, "highest_NQR_line_MHz": 0.795}, "Se1": {"Vzz_1e21_V_per_m2": 10.4, "asymmetry": 0.82}, "Se2": {"Vzz_1e21_V_per_m2": 16.6, "asymmetry": 0.05}}}, "ground_state": {"method": "r²SCAN+rVV10", "program": "dft", "energy_above_hull_meV_per_atom": 83, "magnetic_order": "none"}, "notes_on_the_results": {"notes": ["By Löwdin's projections, Ga's p orbital along the axis of Vzz holds 0.61 electrons, and the two across it 0.56 each on average. These counts move charge from anions to cations, so they compare only between sites with like neighbours, and to about 0.03 electron. In our tests an imbalance of under 0.2 electron followed the gradient poorly.", "Where the asymmetry is near 1, Vzz's sign and axis say little.", "The remaining notes are on the crystal's structure and ground state.", "At its size, the gap in r²SCAN+rVV10 is typically 20 to 40% too narrow, by our tests, and can be under half the real one."]}, "run_times": {"this_property": ["r²SCAN+rVV10 single point with electric field gradients (12 atoms, 120 k-points): 63 s on 4 vCPUs (Intel Xeon).", "r²SCAN+rVV10 single point (12 atoms, 120 k-points): 77 s on 4 vCPUs (Intel Xeon).", "Together these used 9.3 vCPU-minutes."]}}